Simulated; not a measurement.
{"formula": "KSrBiCl6", "space_group": "P-31c", "property": "spin–orbit splittings at the band edges", "method": {"name": "r²SCAN with spin–orbit coupling", "program": "dft", "known_error": "In our tests on 11 semiconductors with no atom heavier than tellurium, r²SCAN's split-off energies were typically 5% under the measured ones (in Carrier and Wei, arXiv:cond-mat/0403409), while its gaps are usually too narrow, and its spin splittings have had only one test against measurement (Sakano et al., arXiv:1205.3005)."}, "notes": ["The bands, and so the gap, were made self-consistent with spin–orbit coupling, with no atom moved.", "The crystal has an inversion, which with time reversal keeps every level twofold, so no band's spins are split.", "Coordinates of k are in the reciprocal axes of the conventional cell.", "The remaining notes are on the crystal's structure and ground state.", "Without spin–orbit coupling, the gap in r²SCAN+rVV10 of a compound of Pb, Bi or Po can be far wider than the real one, as it is in PbTe and Bi₂Te₃.", "With spin–orbit coupling a gap in r²SCAN+rVV10 is usually too narrow, so it needn't be nearer the real one than the gap without."], "structure": {"cell": {"a": 7.329, "c": 12.602}, "sites": [["K", "2b", 0, 0, 0], ["Sr", "2c", "1/3", "2/3", 0.25], ["Bi", "2d", "2/3", "1/3", 0.25], ["Cl", "12i", 0.0174, 0.37, 0.6284]], "relaxed_in": "r²SCAN+rVV10", "starting_structure": "a calculated one from the Alexandria database"}, "values": {"r²SCAN_gap_without_the_coupling_eV": 4.73, "r²SCAN_gap_with_the_coupling_eV": 3.55, "valence_top_at": "near k = (0.42, 0, 0)", "conduction_bottom_at": "near k = (0.33, 0.33, 0.33)", "valence_spin_splitting_meV": 0, "valence_spin_splitting_coefficient_α_eV_Å": 0, "conduction_spin_splitting_meV": 0, "conduction_spin_splitting_coefficient_α_eV_Å": 0}, "ground_state": {"method": "r²SCAN+rVV10", "program": "dft", "energy_above_hull_meV_per_atom": 49, "magnetic_order": "none"}, "notes_on_the_results": {"notes": ["Without the coupling, neither edge is a threefold level that lies clear of the other bands, so no split-off energy is given."]}, "run_times": {"this_property": ["r²SCAN single point, 2 runs (18 atoms): 22 s (32 k-points) and 26 s (75 k-points) on 4 vCPUs (Intel Xeon).", "r²SCAN single point with band energies (18 atoms, 32 k-points, bands at 25 k-points): 6 s on 16 vCPUs (AMD EPYC).", "r²SCAN single point with band energies (18 atoms, 32 k-points, bands at 15 k-points): 29 s on 4 vCPUs (Intel Xeon).", "r²SCAN+SOC single point with band energies (18 atoms, 32 k-points, with a search for the band edges over many further k-points): 28 s on 16 vCPUs (Intel Xeon).", "Together these used 14 vCPU-minutes."]}}